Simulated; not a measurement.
{"material": "amorphous La₅₆Al₄₄ oxynitride with 30% N", "nominal_atomic_percent": {"Al": 19.09, "La": 24.3, "N": 16.98, "O": 39.62}, "how_its_cells_were_made": "The learned potential PET-MAD-S 1.6 cooled 6 melts of about 99 atoms (starting temperature 3500 to 4100 K) at 78 to 90 K/ps, with its pressure corrected to DFT's, to 45% of their starting temperature, and then to 300 K in a few ps. VASP, in r²SCAN+rVV10 without spin, then relaxed each glass's atoms and volume at 0 K. Springs kept the hot anions from pairing. So fast a quench leaves more disorder than a real glass has, and the composition may really crystallise or unmix.", "cells": 6, "density": {"method": "The volume that VASP's r²SCAN+rVV10 gave after the learned potential's quench.", "known_error": "It was 4% from the measured density (root mean square) in 45 oxide glasses and dense films.", "g_per_cm3": 5.27}, "thermal_conductivity": {"method": "Calculated by the harmonic theory of Allen and Feldman, in r²SCAN+rVV10 without spin, by our plane-wave PAW DFT code. That relaxed each cell's atoms again at its volume, to 0.003 eV/Å, and found its force constants by perturbation theory, at 500 eV and Γ. They were interpolated to 4×4×4 wavevectors, with the long-ranged forces of the Born charges. A mode's diffusivity sums its couplings to the others by the heat flux, and we gave that sum's delta function a Gaussian's standard deviation of 1.1 meV, which is four spacings of the lower half of the modes. The modes have Bose–Einstein statistics, and the structure is frozen at every temperature. Anharmonicity, the long free paths of sound waves, any electrons' heat and a film's interfaces are left out.", "known_error": "It usually reads low, and it failed its check on films. For about 55 bulk oxide glasses at room temperature, it gave a median 0.8 of the measured value, and 0.65 to 1.1 for eight in ten. About a quarter of those were measured as diffusivities, which we multiplied by our own heat capacities. For 19 oxide and nitride films the median was 0.8 too, but that range was 0.5 to 1.6, and it predicted the changes between one laboratory's films no better than assuming none. In–Zn and In–Ga–Zn oxides read 0.45 to 0.75, and no oxide of Hf or Zr could be checked. Other temperatures are nearly unchecked, and the cold values can be much lower still, as Si₃N₄'s was at 100 K.", "numerical_tests": "In tests on three to fourteen oxide cells each, other k-points, a higher cutoff or HSE06 moved the value at 300 K by under 2%. Twice the atoms moved Al₂O₃'s by 2%, and SiO₂'s by −1 ± 8%. VASP's force constants, with our own sum, agreed within 3% in two cells.", "at_300_k_w_per_m_k": 0.75, "its_standard_error_over_the_cells": 0.01, "by_cell_at_300_k_w_per_m_k": {"1": 0.773, "2": 0.773, "3": 0.771, "4": 0.749, "5": 0.706, "6": 0.73}, "thermal_diffusivity_at_300_k_mm2_per_s": 0.357, "by_temperature_w_per_m_k": {"100 K": 0.383, "150 K": 0.527, "200 K": 0.629, "250 K": 0.701, "300 K": 0.75, "400 K": 0.812, "500 K": 0.845, "600 K": 0.865}}, "minimum_thermal_conductivity": {"method": "Cahill and Pohl's formula, for comparison, with the speeds of sound from Voigt's averages of VASP's r²SCAN+rVV10 elastic constants. For those a learned potential proposed how the ions follow a strain.", "known_error": "For about 75 oxides and nitrides, the value at 300 K was a median 1.0 times the measured one, and 0.7 to 1.6 for eight in ten. Such cells' Young's moduli average about a fifth under the measured ones, so the speeds are probably a tenth low.", "longitudinal_and_transverse_speeds_km_per_s": [5.13, 2.63], "at_300_k_w_per_m_k": 0.86, "at_high_temperature_w_per_m_k": 0.95}, "thermodynamics": {"method": "Our harmonic sums over the same r²SCAN+rVV10 modes of our DFT code, at constant volume.", "known_error": "They weren't checked against measurements. They leave out anharmonicity, expansion, the glass transition and the configurational entropy.", "heat_capacity_j_per_g_k": {"100 K": 0.179, "150 K": 0.258, "200 K": 0.319, "250 K": 0.365, "300 K": 0.399, "400 K": 0.442, "500 K": 0.467, "600 K": 0.483}, "vibrational_entropy_at_300_k_j_per_k_and_mole_of_atoms": 21.4, "zero_point_energy_mev_per_atom": 66.7}, "vibrations": {"method": "Our sums over the same harmonic r²SCAN+rVV10 modes and Allen–Feldman diffusivities of our DFT code, with the cells pooled. A participation ratio is 1 where all atoms share a mode's energy equally.", "known_error": "They weren't checked against measurements. In four cells of various glasses, VASP's wavenumbers agreed within about 5 cm⁻¹ (root mean square). So small a cell describes the lowest band poorly, and overstates a localised mode's participation ratio.", "columns": ["per cent of the modes", "their mean diffusivity in mm²/s", "per cent of the conductivity at 300 K", "their mean participation ratio at Γ", "per cent of the infrared intensity at Γ, by the Born charges of every cell"], "by_wavenumber_per_cm": {"0 to 50": [2.5, 0.707, 6.5, 0.13, 0.4], "50 to 100": [9.7, 0.475, 16.8, 0.2, 1.6], "100 to 150": [10.3, 0.379, 13.9, 0.26, 4.4], "150 to 200": [8.6, 0.318, 9.5, 0.38, 8.5], "200 to 250": [8.1, 0.311, 8.5, 0.41, 8.4], "250 to 300": [7.9, 0.344, 8.6, 0.39, 8.2], "300 to 350": [7.7, 0.367, 8.5, 0.37, 7.4], "350 to 400": [7.3, 0.39, 8.0, 0.38, 8.4], "400 to 450": [6.1, 0.394, 6.3, 0.38, 7.2], "450 to 500": [5.2, 0.359, 4.6, 0.36, 4.9], "500 to 550": [4.2, 0.271, 2.6, 0.29, 4.2], "550 to 600": [3.7, 0.215, 1.6, 0.23, 4.8], "600 to 650": [3.9, 0.175, 1.2, 0.18, 7.2], "650 to 700": [3.9, 0.188, 1.2, 0.15, 7.6], "700 to 750": [3.7, 0.186, 1.0, 0.17, 6.4], "750 to 800": [3.4, 0.183, 0.8, 0.13, 5.0], "800 to 850": [2.3, 0.149, 0.4, 0.09, 3.1], "850 to 900": [1.0, 0.054, 0.1, 0.03, 1.4], "900 to 950": [0.3, 0.024, 0.0, 0.03, 0.3], "950 to 1000": [0.3, 0.019, 0.0, 0.02, 0.6]}}, "dielectric_response": {"method": "Perturbation theory in r²SCAN+rVV10 by our DFT code, on a shifted 2×2×2 mesh, with the ions' part from the harmonic modes at Γ. One soft mode can dominate that part in a cell, so these are medians over every cell.", "known_error": "These weren't themselves checked against measurements. In 356 oxide cells both constants were a median 2% above those of a method in VASP, whose static constant erred by about 25% against measured oxides. That one was 1.6 to 1.8 times too high for five of nine films with much La or Zr, and only 0.4 to 0.6 of the four highest measured constants, those of Nb₂O₅, SrTa₂O₆, LaLuO₃ and a bismuth borate.", "electronic_dielectric_constant": 4.44, "static_dielectric_constant": 22.7, "mean_born_charges_e": {"Al": 2.51, "La": 4.0, "N": -2.86, "O": -2.46}}, "run_times": ["r²SCAN+rVV10 relaxation, perturbation theory with a field and Allen–Feldman sums in our DFT code, 6 runs (97 to 99 atoms): 513 to 703 s each on 16 vCPUs (AMD EPYC)."]}